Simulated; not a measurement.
{"title": "A matched pair for the selective deposition of Ru: Ru(tmm)(CO)₃, with Si(nPr)(OMe)₃ as the inhibitor, on Ru(0001) and on SiOCH", "precursor": "Ru(tmm)(CO)₃ [tricarbonyl(trimethylenemethane)ruthenium]", "inhibitor": "Si(nPr)(OMe)₃ [trimethoxy(propyl)silane]", "co-reactant": "H₂ [hydrogen]", "series": ["Selective deposition: each precursor, after Si(nPr)(OMe)₃ [trimethoxy(propyl)silane], on two surfaces. The first is bare Ru(0001), and the second is methylated amorphous SiO₂ (a model of SiOCH), with 2.8 Si–CH₃ and 1.4 OH per nm²", "Selective deposition: Ru(tmm)(CO)₃ [tricarbonyl(trimethylenemethane)ruthenium], after each inhibitor, on two surfaces. The first is bare Ru(0001), and the second is methylated amorphous SiO₂ (a model of SiOCH), with 2.8 Si–CH₃ and 1.4 OH per nm²", "Selective deposition: Ru(tmm)(CO)₃ [tricarbonyl(trimethylenemethane)ruthenium], after Si(nPr)(OMe)₃ [trimethoxy(propyl)silane], on two surfaces. The first is bare Ru(0001), and the second is each member in turn"], "method": "Plane-wave PAW DFT, on periodic slabs. Learned potentials quenched any glass and proposed the poses and paths, and r²SCAN+rVV10 refined the lowest, so it gives the structures, bond lengths and charges. The other functionals' energies are single points on those structures, with hybrids only where the slab has a gap. A lower pose or path may exist, and only a few sorts of first reaction were searched. On a layer those were up to three sorts at what is left of the surface, and one attack on the inhibitor.", "known_errors": "Such calculations failed our test of whether they predict a measured selectivity. A kinetic rule, which we fixed beforehand, turned their energies into a call of growth on one surface, on the other, or with no selectivity. It was right for 22 of 50 published cases (44%), where always saying “no selectivity” is right for 25. Of the 25 selective cases it got 6 and had 3 backwards, and it called 9 of the other 25 selective. Where all the functionals agreed it was right for 19 of 38. On 24 further cases it got 11, as does that same guess. This tests the slabs, the energies and that rule together, and says nothing of any one energy's accuracy. The simpler comparisons of rates that are given here weren't tested themselves, and neither they nor the methods' agreement should be read as a forecast of whether or where a film grows. Each surface is one small, ideal patch, which is taken to stay as it is. A rate is that of the most reactive site that was found, however scarce, so a face with few such sites can seem as reactive as one with many. Steps, grain boundaries, dirt, later reactions, the precursor's decomposition in the gas and the growth of nuclei are left out, so a ratio of first steps' rates isn't a film's selectivity. This method's transition states missed our check against measurements: r²SCAN+rVV10 put 18 of 19, mostly of small molecules on silicon and metals, lower against the gas than experiments do, and was off by 0.38 eV on average (76% of their mean size, or 3.7 decades in a rate at 250 °C), and rev-vdW-DF2 by 0.30 eV (59%). A second check judged r²SCAN+rVV10's mean errors by pass marks that we fixed beforehand. Its measurements are mostly of small molecules, and its desorptions mostly of weakly bound ones, near 200 K. The 55 free-energy barriers to desorption from metals were 22% off, mostly too high, which passes, but is no better than guessing one value for all (rev-vdW-DF2 was 30% off, mostly too low, and misses). Without Au and Ag r²SCAN+rVV10's error is 32%, which would miss. The 31 on bare oxides and graphite were 18% off, which passes (rev-vdW-DF2 was 29% off, and misses). The 20 prefactors of desorption were 1.5 decades off, mostly too high, which only just passes, but is no better than guessing one value for all. The 16 free-energy barriers to a first reaction on metals were 26% off, mostly too low, which misses (rev-vdW-DF2 was 26% off, mostly too low, and misses). The 14 free-energy barriers to a layer's decomposition on metals were 51% off, mostly too high, which misses, and is no better than guessing one value for all (rev-vdW-DF2 was 50% off, and misses). The worst was four times too high, in a perfect layer that left its fragments no free site, and 3 more layers gave no value. The 10 chances that a precursor reacts at a collision were 4.2 decades off, too high in 8, which misses, and is no better than guessing one value for all (rev-vdW-DF2 was 4.0 decades off, too high in 8, and misses). About half of those references are our estimates from the dose that saturates a face, whereas the calculation is for its best site. The 12 chances that H₂ or CH₄ reacts at a collision with a metal were 1.6 decades off, too high in 12, which passes (rev-vdW-DF2 was 1.0 decades off, too high in 10, and passes). The 43 full layers' densities were 27% off, which misses. On metals the outcome was right for 42 of 43 molecules that react on heating, and 18 of 27 that leave whole, which misses. Another 5 of its slowest cases hadn't ended. No rate was checked for a precursor of Mo, Ru or Hf, on a native oxide, or for any precursor on a layer. The SiOCH slab may not be in its lowest form. ", "definitions": "Energies are electronic ones, in eV, with no zero-point term. A binding energy, a top and a reaction energy count from the surface and the molecule apart, and are negative where they lie lower. A reaction's top is its highest saddle, or what stands in for one, and its products may lie higher still. Its barrier is that top above the whole molecule's bound state, as it's given. No barrier was searched between that state and the gas or a path's start, so the desorption barrier is taken as the binding's size. A reaction's values are those of the site where its path was followed, and its product may lie lower at another. A table of the fastest reaction's rates takes each method's own fastest at each temperature. But on a layer each reaction's way in from the gas was followed too, and gives the top where it's the harder step. A layer's loss counts from the intact layer, with any co-reactant apart. It's that of one of the better-held molecules, so a weaker one may go sooner, and the last ones later. A method that has no value for it is given r²SCAN+rVV10's in the fates. Those and the uptakes are a freshly dosed layer's, before any co-reactant. A star marks what is bound to the surface, and ·H a molecule or ligand that has taken up a hydrogen.", "rates": {"about": "Rates are by transition-state theory, from each named method's energies on r²SCAN+rVV10's structures, with a value for each temperature. The spread is the range of the methods' logarithms. rev-vdW-DF2 and optB88-vdW are close kin, so their agreement shows little. Gases are ideal, with their translation, rigid rotation, symmetry number and spin. Calculated vibrations are r²SCAN+rVV10's harmonic ones, of the whole molecule and of the surface's light atoms that it engages. A small imaginary one counts as real, and any under 50 cm⁻¹ is raised to that. Estimated vibrations come from a rule of ours, which turns a gas's rigid motions into soft vibrations and is fitted to calculated ones, so their prefactors are only typical ones. On 919 calculated states, most of them outside that fit, it misses the free energy's thermal part by 12% on average (about 13-fold in a rate at 280 °C), and by far more with bulky ligands, so it's shifted to match a like calculated state where there is one. For a bulky precursor that is bonded or reacting on an insulator's layer, that shift instead comes from fits of ours to how tightly its structure is held, made on about 4,000 calculated states. With each face left out in turn, they miss those states' thermal part by 5% on average (about threefold in a rate at 250 °C). They're less sure in the most crowded states, and at a top that is no saddle. On a conductor's layer the same fits are used, and are less sure, since they were made on insulators. They're corrected there by half of their mean miss on the clean face, for that precursor or else for others. Every site is taken to cover 0.2 nm², to match the calculated one, to ignore its neighbours and to trap each molecule that strikes it while it's empty. Desorption follows from that by detailed balance. “At once” marks a constant over kT/h, about 10¹³ s⁻¹, where this theory fails and no spread is given. A reaction's rate is how fast an unreacted site is converted for good, if that were its only reaction. A product can fall back until its by-product leaves, or until a further step uses it up, which is assumed to take a second. Only the time that a site spends unreacted is counted, so a rate can exceed that step's. A reaction with no barrier, whose product lies below the bound molecule, is taken straight from the gas, with no wait as that molecule, so its rate is an upper limit. A layer's group that leaves as a molecule counts as lost only once it's in the gas. An H atom that splits off an arriving molecule on a metal is assumed not to return. The rate includes the wait for a molecule, so it can't exceed the collisions, and methods that all reach that limit may still differ on the barrier. Tunnelling, other conformers and a weakly bound molecule's free gliding are left out, so the spread isn't the whole error. These are single steps on an ideal face, and not rates of growth.", "celsius": [150, 250, 350], "pressures_Pa": {"precursor": 10, "inhibitor": 100, "co-reactant": 100}}, "surfaces": {"Ru(0001)": {"is": "bare Ru(0001)", "work_function_eV": {"r²SCAN+rVV10": 5.15}}, "SiOCH": {"is": "methylated amorphous SiO₂ (a model of SiOCH), with 2.8 Si–CH₃ and 1.4 OH per nm²", "note": "This is one patch of 1.5 nm² of one glass, whose sites differ from each other and from other patches'. It has strained small rings, and hollows about 5 Å deep. Its methyls are all on top, where a real low-k film also has them inside, and often pores.", "slab's_band_edges_from_the_vacuum_eV": {"r²SCAN+rVV10": {"highest_filled": -7.73, "lowest_empty": -1.43}, "HSE06-D3(BJ)": {"highest_filled": -8.57, "lowest_empty": -1.24}}}}, "precursor_on_the_clean_surfaces": {"Ru(0001)": {"cell": "1.01 nm², 64 atoms before the gas, 3×3 k-points and 540 eV", "doubts": ["Some of these results are doubtful; see the notes after them."], "whole_molecule": {"held_by": "10 bonds between its C and the face's Ru, 3 bonds between its Ru and the face's Ru and 1 bond between its O and the face's Ru", "shortest_distances_Å": {"its C to the face's Ru": 2.0, "its Ru to the face's Ru": 2.66, "its O to the face's Ru": 2.19}, "its_most_stretched_bond": "Ru–C, by 61%", "bader_charge_of_the_bound_molecule_e": -1.39, "binding_energy_eV": {"r²SCAN+rVV10": -4.17, "rev-vdW-DF2": -3.54, "optB88-vdW": -3.2, "spread": "0.97 eV (23%)"}, "vibrations": "calculated", "desorption": {"log10_prefactor_per_second_at_250_C": 18.9, "log10_rate_constant_per_second": {"r²SCAN+rVV10": [-32.3, -22.5, -15.8], "rev-vdW-DF2": [-24.7, -16.3, -10.7], "optB88-vdW": [-20.7, -13.1, -8.0], "spread": [11.6, 9.4, 7.8]}}}, "fastest_reaction_by_r²SCAN+rVV10_at_250_C": {"equation": "Ru(tmm)(CO)₃ → C₇H₅O₃Ru* + H*, by C–H scission", "doubts": ["Its top is the highest structure on the lowest way through all that DFT's search calculated, and may be no true saddle.", "Some of these results are doubtful; see the notes after them."], "sort": "scission of one of its C–H bonds", "lengths_at_its_top_Å": {"C–H, parting": 1.57}, "bader_charge_of_the_gas's_atoms_at_its_end_e": -1.74, "barrier_eV": {"r²SCAN+rVV10": 0.26, "rev-vdW-DF2": 0.26, "optB88-vdW": 0.31, "spread": "0.05 eV (19%)"}, "top_eV": {"r²SCAN+rVV10": -3.91, "rev-vdW-DF2": -3.27, "optB88-vdW": -2.89, "spread": "1.02 eV (26%)"}, "reaction_energy_eV": {"r²SCAN+rVV10": -4.55, "rev-vdW-DF2": -3.88, "optB88-vdW": -3.49, "spread": "1.06 eV (23%)"}, "vibrations": "calculated", "log10_prefactor_per_second_at_250_C": 13.1, "notes_on_the_results": {"doubts": ["An approximate top stands in for its transition state, so its rate is rough."]}}, "log10_rate_of_the_fastest_reaction_per_site_per_second": {"r²SCAN+rVV10": [4.2, 4.2, 4.1], "rev-vdW-DF2": [4.2, 4.2, 4.1], "optB88-vdW": [4.2, 4.2, 4.1], "spread": [0.0, 0.0, 0.0]}, "other_reactions": [{"equation": "Ru(tmm)(CO)₃ → Ru(tmm)(CO)₂* + CO*", "doubts": ["Some of these results are doubtful; see the notes after them."], "r²SCAN+rVV10": {"reaction_energy_eV": -4.26}, "notes_on_the_results": {"doubts": ["At 250 °C its product mostly falls back.", "Its top has no imaginary vibration among the atoms that were moved, so it's very flat, or needs more of the face to move.", "Its reaction energy is that of a lower form of the product, to which no way was calculated."]}}], "notes_on_the_results": {"doubts": ["The bound molecule has a bond far longer than in the gas (Ru–C, by 61%), so it's only loosely called whole. Its binding, and the barriers that count from it, are those of a molecule that has already opened or partly come apart."]}}, "SiOCH": {"cell": "1.45 nm², 109 atoms before the gas, 1×1 k-points and 540 eV", "whole_molecule": {"held_by": "1 hydrogen bond between its O and the face's H", "shortest_distances_Å": {"its O to the face's H": 2.1}, "bader_charge_of_the_bound_molecule_e": 0.0, "binding_energy_eV": {"r²SCAN+rVV10": -0.62, "rev-vdW-DF2": -0.55, "optB88-vdW": -0.78, "HSE06-D3(BJ)": -0.7, "ωB97M-V": -0.64, "spread": "0.23 eV (37%)"}, "vibrations": "calculated", "desorption": {"log10_prefactor_per_second_at_250_C": 17.4, "log10_rate_constant_per_second": {"r²SCAN+rVV10": [11.4, 12.6, "at once"], "rev-vdW-DF2": [12.3, "at once", "at once"], "optB88-vdW": [9.5, 11.0, 12.0], "HSE06-D3(BJ)": [10.5, 11.8, 12.7], "ωB97M-V": [11.2, 12.4, "at once"], "spread": [2.8, null, null]}}}, "fastest_reaction_by_r²SCAN+rVV10_at_250_C": {"equation": "O–H* + Ru(tmm)(CO)₃ → O–Ru(CO)₃(tmm·H)*", "doubts": ["Some of these results are doubtful; see the notes after them."], "sort": "addition of the face's O–H to its tmm ligand and its Ru", "lengths_at_its_top_Å": {"O–H, parting": 0.99, "H–C, forming": 1.87, "Ru–O, forming": 2.7}, "bader_charge_of_the_gas's_atoms_at_its_end_e": 0.73, "barrier_eV": {"r²SCAN+rVV10": 1.07, "rev-vdW-DF2": 1.01, "optB88-vdW": 1.0, "HSE06-D3(BJ)": 1.14, "ωB97M-V": 1.27, "spread": "0.27 eV (25%)"}, "top_eV": {"r²SCAN+rVV10": 0.46, "rev-vdW-DF2": 0.47, "optB88-vdW": 0.22, "HSE06-D3(BJ)": 0.44, "ωB97M-V": 0.63, "spread": "0.41 eV (89%)"}, "reaction_energy_eV": {"r²SCAN+rVV10": -0.94, "rev-vdW-DF2": -0.77, "optB88-vdW": -1.09, "HSE06-D3(BJ)": -0.95, "ωB97M-V": -1.05, "spread": "0.32 eV (34%)"}, "vibrations": "calculated", "log10_prefactor_per_second_at_250_C": 13.0, "notes_on_the_results": {"doubts": ["By r²SCAN+rVV10 at 250 °C its product mostly falls back, so its rate rests on the assumed further step, and would be higher if that is quicker.", "Its saddle is very loose, or another motion's.", "Its reaction energy is that of a lower form of the product, to which no way was calculated."]}}, "log10_rate_of_the_fastest_reaction_per_site_per_second": {"r²SCAN+rVV10": [-6.7, -6.1, -7.2], "rev-vdW-DF2": [-6.9, -7.6, -8.6], "optB88-vdW": [-4.0, -4.6, -6.1], "HSE06-D3(BJ)": [-6.5, -6.0, -7.2], "ωB97M-V": [-8.8, -7.3, -6.6], "spread": [4.8, 3.0, 2.5]}, "other_reactions": [{"equation": "Ru(tmm)(CO)₃ → Ru(tmm)(CO)₂* + CO", "r²SCAN+rVV10": {"reaction_energy_with_the_by_product_in_the_gas_eV": 1.17}}]}}, "inhibitor_on_the_clean_surfaces": {"Ru(0001)": {"cell": "1.01 nm², 64 atoms before the gas, 3×3 k-points and 540 eV", "whole_molecule": {"held_by": "2 bonds between its O and the face's Ru", "shortest_distances_Å": {"its O to the face's Ru": 2.26}, "bader_charge_of_the_bound_molecule_e": -0.05, "binding_energy_eV": {"r²SCAN+rVV10": -1.86, "rev-vdW-DF2": -1.43, "optB88-vdW": -1.58, "spread": "0.43 eV (23%)"}, "vibrations": "calculated", "desorption": {"log10_prefactor_per_second_at_250_C": 20.2, "log10_rate_constant_per_second": {"r²SCAN+rVV10": [-1.2, 2.9, 5.6], "rev-vdW-DF2": [3.9, 7.0, 9.1], "optB88-vdW": [2.1, 5.6, 7.9], "spread": [5.1, 4.1, 3.5]}}}, "fastest_reaction_by_r²SCAN+rVV10_at_250_C": {"equation": "Si(nPr)(OMe)₃ → C₆H₁₅O₃Si* + H*, by C–H scission", "doubts": ["Some of these results are doubtful; see the notes after them."], "sort": "scission of one of its C–H bonds", "lengths_at_its_top_Å": {"C–H, parting": 1.5}, "bader_charge_of_the_gas's_atoms_at_its_end_e": -0.64, "barrier_eV": {"r²SCAN+rVV10": 0.45, "rev-vdW-DF2": 0.5, "optB88-vdW": 0.65, "spread": "0.20 eV (44%)"}, "top_eV": {"r²SCAN+rVV10": -1.41, "rev-vdW-DF2": -0.93, "optB88-vdW": -0.93, "spread": "0.48 eV (34%)"}, "reaction_energy_eV": {"r²SCAN+rVV10": -2.33, "rev-vdW-DF2": -1.81, "optB88-vdW": -1.79, "spread": "0.54 eV (23%)"}, "vibrations": "calculated and estimated", "log10_prefactor_per_second_at_250_C": 11.0, "notes_on_the_results": {"doubts": ["By r²SCAN+rVV10 at 250 °C its H could return within a second, so its rate holds only if that H is carried off.", "Its reaction energy is that of a lower form of the product, to which no way was calculated."]}}, "log10_rate_of_the_fastest_reaction_per_site_per_second": {"r²SCAN+rVV10": [5.3, 5.3, 5.2], "rev-vdW-DF2": [5.3, 5.1, 4.0], "optB88-vdW": [4.6, 5.0, 4.0], "spread": [0.7, 0.3, 1.2]}, "other_reactions": [{"equation": "Si(nPr)(OMe)₃ → Si(nPr)(OMe)₂* + OMe*", "doubts": ["Some of these results are doubtful; see the notes after them."], "r²SCAN+rVV10": {"reaction_energy_eV": -2.34}, "notes_on_the_results": {"doubts": ["At 250 °C its product mostly falls back.", "Its reaction energy is that of a lower form of the product, to which no way was calculated."]}}]}, "SiOCH": {"cell": "1.45 nm², 109 atoms before the gas, 1×1 k-points and 540 eV", "whole_molecule": {"held_by": "1 hydrogen bond between its O and the face's H", "shortest_distances_Å": {"its O to the face's H": 1.65}, "bader_charge_of_the_bound_molecule_e": 0.04, "binding_energy_eV": {"r²SCAN+rVV10": -1.0, "rev-vdW-DF2": -0.93, "optB88-vdW": -1.26, "HSE06-D3(BJ)": -1.11, "ωB97M-V": -1.05, "spread": "0.33 eV (33%)"}, "vibrations": "calculated", "desorption": {"log10_prefactor_per_second_at_250_C": 19.6, "log10_rate_constant_per_second": {"r²SCAN+rVV10": [9.0, 11.0, 12.4], "rev-vdW-DF2": [9.8, 11.7, 12.9], "optB88-vdW": [5.8, 8.5, 10.3], "HSE06-D3(BJ)": [7.6, 9.9, 11.5], "ωB97M-V": [8.3, 10.5, 12.0], "spread": [4.0, 3.2, 2.6]}}}, "fastest_reaction_by_r²SCAN+rVV10_at_250_C": {"equation": "O–H* + Si(nPr)(OMe)₃ → O–Si(nPr)(OMe)₂* + MeOH", "doubts": ["Some of these results are doubtful; see the notes after them."], "sort": "exchange of its OMe with the face's O–H", "lengths_at_its_top_Å": {"O–H, parting": 1.46, "Si–O, parting": 1.82, "H–O, forming": 1.04, "Si–O, forming": 2.11}, "barrier_eV": {"r²SCAN+rVV10": 1.19, "rev-vdW-DF2": 1.17, "optB88-vdW": 1.21, "HSE06-D3(BJ)": 1.28, "ωB97M-V": 1.19, "spread": "0.11 eV (9%)"}, "top_eV": {"r²SCAN+rVV10": 0.19, "rev-vdW-DF2": 0.24, "optB88-vdW": -0.05, "HSE06-D3(BJ)": 0.17, "ωB97M-V": 0.14, "spread": "0.29 eV (153%)"}, "reaction_energy_with_the_by_product_in_the_gas_eV": {"r²SCAN+rVV10": -0.67, "rev-vdW-DF2": -0.62, "optB88-vdW": -0.88, "HSE06-D3(BJ)": -0.86, "ωB97M-V": -0.77, "spread": "0.26 eV (39%)"}, "desorption_barrier_of_the_by_product_eV": {"r²SCAN+rVV10": 0.34, "rev-vdW-DF2": 0.3, "optB88-vdW": 0.4, "HSE06-D3(BJ)": 0.33, "ωB97M-V": 0.34, "spread": "0.10 eV (29%)"}, "vibrations": "calculated", "log10_prefactor_per_second_at_250_C": 10.7, "notes_on_the_results": {"doubts": ["One of its bonds parts where no saddle was located, so its saddle is that of another stage."]}}, "log10_rate_of_the_fastest_reaction_per_site_per_second": {"r²SCAN+rVV10": [-6.9, -6.3, -5.9], "rev-vdW-DF2": [-7.5, -6.8, -6.3], "optB88-vdW": [-4.1, -4.0, -4.0], "HSE06-D3(BJ)": [-6.7, -6.1, -5.8], "ωB97M-V": [-6.3, -5.8, -5.5], "spread": [3.4, 2.8, 2.3]}}}, "inhibitor_layers": {"Ru(0001)": {"form": "a layer of SiC₆H₁₅O₃ from Si(nPr)(OMe)₃, held by C–Ru and O–Ru bonds (Si(nPr)(OMe)₃ → SiC₆H₁₅O₃* + ½ H₂)", "molecules_in_the_cell": 3, "molecules_per_nm2": 1.9, "height_Å": 6.3, "bonds_to_the_face": {"C–Ru": {"for_each_molecule": 1.0, "mean_Å": 2.18}, "O–Ru": {"for_each_molecule": 2.0, "mean_Å": 2.29}}, "share_of_the_face_hidden_from_above": 0.91, "widest_opening_from_above_Å": 1.5, "widest_opening_with_one_missing_Å": 5.5, "energy_of_adding_the_first_eV": {"r²SCAN+rVV10": -1.76, "rev-vdW-DF2": -1.34, "optB88-vdW": -1.39, "spread": "0.42 eV (24%)"}, "loss_by_heat": {"equation": "C₆H₁₅O₃Si* → C₆H₁₄O₃Si + H*", "doubts": ["Some of these results are doubtful; see the notes after them."], "top_eV": {"r²SCAN+rVV10": 0.68, "rev-vdW-DF2": 0.66, "optB88-vdW": 0.75, "spread": "0.09 eV (13%)"}, "note": "In r²SCAN+rVV10 its top is crossed far faster than this, and the rate is set by the escape of what leaves.", "reaction_energy_with_the_by_product_adsorbed_eV": {"r²SCAN+rVV10": -0.1, "rev-vdW-DF2": -0.06, "optB88-vdW": 0.03, "spread": "0.13 eV (130%)"}, "reaction_energy_with_the_by_product_in_the_gas_eV": {"r²SCAN+rVV10": 2.07, "rev-vdW-DF2": 1.68, "optB88-vdW": 1.92, "spread": "0.39 eV (19%)"}, "vibrations": "calculated", "log10_rate_per_molecule_per_second": {"r²SCAN+rVV10": [-3.8, 1.1, 4.4], "rev-vdW-DF2": [1.3, 5.2, 7.8], "optB88-vdW": [-0.5, 3.7, 6.5], "spread": [5.1, 4.1, 3.4]}, "notes_on_the_results": {"doubts": ["The layer is crowded, in that its weakest molecule gains 0.7 eV less than a lone one in r²SCAN+rVV10. Any one molecule's loss can relieve that, so a fast loss may only thin the layer.", "Its molecules also rest on the face by a fully bonded N, O or S. Scissions at that atom weren't searched, so the layer may go far sooner than this."]}}}, "SiOCH": {"form": "a layer of SiC₅H₁₃O₂ from Si(nPr)(OMe)₃, held by Si–O bonds, in place of some of the face's H (Si(nPr)(OMe)₃ + H* → SiC₅H₁₃O₂* + CH₄O)", "doubts": ["Some of these results are doubtful; see the notes after them."], "molecules_in_the_cell": 1, "molecules_per_nm2": 0.7, "height_Å": 3.7, "bonds_to_the_face": {"Si–O": {"for_each_molecule": 1.0, "mean_Å": 1.63}}, "share_of_the_face_hidden_from_above": 0.32, "widest_opening_from_above_Å": 8.2, "face's_protons_left_in_the_cell": {"O–H": 1}, "energy_of_adding_the_first_eV": {"r²SCAN+rVV10": -0.73, "rev-vdW-DF2": -0.69, "optB88-vdW": -0.93, "HSE06-D3(BJ)": -0.88, "ωB97M-V": -0.81, "spread": "0.24 eV (33%)"}, "notes_on_the_results": {"doubts": ["By r²SCAN+rVV10 this form wouldn't be taken up in 100 s at 100 Pa and then stay for a second, between 100 and 300 °C, so the layer may not form.", "The layer that we call full hides 32% of the face, not counting the face's own groups, and has an opening 8.2 Å wide. Molecules in another form might fill that."]}}}, "precursor_on_a_full_layer": {"Ru(0001)": {"note": "These take the layer as given, though r²SCAN+rVV10 doesn't show it to stay at 250 or 350 °C.", "cell": "1.57 nm², with 175 atoms in the slab and its layer, 2×2 k-points and a cutoff of 540 eV", "whole_molecule": {"held_by": "no bond or hydrogen bond, going by distances", "shortest_distances_Å": {"its O to an inhibitor's H": 2.47}, "height_of_its_Ru_above_the_undisturbed_layer's_highest_heavy_atom_Å": 1.6, "bader_charge_of_the_bound_molecule_e": -0.02, "binding_energy_eV": {"r²SCAN+rVV10": -0.55, "rev-vdW-DF2": -0.41, "optB88-vdW": -0.65, "spread": "0.24 eV (44%)"}, "vibrations": "estimated", "desorption": {"log10_rate_constant_per_second": {"r²SCAN+rVV10": [12.3, "at once", "at once"], "rev-vdW-DF2": ["at once", "at once", "at once"], "optB88-vdW": [11.1, 12.4, "at once"]}}}, "fastest_reaction_by_r²SCAN+rVV10_at_250_C": {"equation": "Ru(tmm)(CO)₃ → C₇H₅O₃Ru* + H*, by C–H scission", "doubts": ["Some of these results are doubtful; see the notes after them."], "sort": "scission of one of its C–H bonds", "lengths_at_its_top_Å": {"C–H, parting": 1.68}, "barrier_eV": {"r²SCAN+rVV10": 0.69, "rev-vdW-DF2": 0.84, "optB88-vdW": 0.92, "spread": "0.23 eV (33%)"}, "top_eV": {"r²SCAN+rVV10": 0.14, "rev-vdW-DF2": 0.43, "optB88-vdW": 0.27, "spread": "0.29 eV (207%)"}, "reaction_energy_eV": {"r²SCAN+rVV10": -0.56, "rev-vdW-DF2": -0.14, "optB88-vdW": -0.25, "spread": "0.42 eV (75%)"}, "vibrations": "estimated", "log10_prefactor_per_second_at_250_C": 11.7, "notes_on_the_results": {"doubts": ["By r²SCAN+rVV10 at 250 °C its H could return within a second, so its rate holds only if that H is carried off.", "Its saddle wasn't followed down to the reactants and the products.", "The search moved inhibitors by up to 2.9 Å across the face, and the energies include that. No barrier to those moves was calculated, so the layer may block more than this shows."]}}, "log10_rate_of_the_fastest_reaction_per_site_per_second": {"r²SCAN+rVV10": [-2.0, -2.0, -2.0], "rev-vdW-DF2": [-5.4, -4.8, -4.3], "optB88-vdW": [-3.6, -3.3, -3.0], "spread": [3.4, 2.8, 2.3]}, "other_reactions": [{"equation": "[C₆H₁₅O₃Si]* + Ru(tmm)(CO)₃ → [C₆H₁₅O₃Si]Ru(tmm)(CO)₂* + CO, where the inhibitor's group is in square brackets", "doubts": ["Some of these results are doubtful; see the notes after them."], "r²SCAN+rVV10": {"top_eV": 1.41, "reaction_energy_with_the_by_product_in_the_gas_eV": 1.16}, "notes_on_the_results": {"doubts": ["Its saddle wasn't followed down to the reactants and the products."]}}]}, "SiOCH": "It wasn't calculated, since this layer isn't shown to stay at any of these temperatures, by any of the methods."}, "precursor_on_a_layer_with_one_molecule_missing": {"Ru(0001)": {"note": "These take the layer as given, though r²SCAN+rVV10 doesn't show it to stay at 250 or 350 °C.", "cell": "1.57 nm², with 150 atoms in the slab and its layer, 2×2 k-points and a cutoff of 540 eV", "not_searched": ["No further reaction was searched, since in the learned potential the precursor reacts freely with the face itself."], "whole_molecule": {"held_by": "bonding of its C to the face's Ru", "shortest_distances_Å": {"its C to the face's Ru": 2.32}, "height_of_its_Ru_above_the_undisturbed_layer's_highest_heavy_atom_Å": -1.1, "bader_charge_of_the_bound_molecule_e": -0.32, "binding_energy_eV": {"r²SCAN+rVV10": -1.09, "rev-vdW-DF2": -0.81, "optB88-vdW": -0.91, "spread": "0.28 eV (26%)"}, "vibrations": "estimated", "desorption": {"log10_prefactor_per_second_at_250_C": 17.6, "log10_rate_constant_per_second": {"r²SCAN+rVV10": [4.9, 7.3, 9.0], "rev-vdW-DF2": [8.1, 10.0, 11.2], "optB88-vdW": [6.9, 9.0, 10.4], "spread": [3.2, 2.7, 2.2]}}}, "fastest_reaction_by_r²SCAN+rVV10_at_250_C": {"equation": "Ru(tmm)(CO)₃ → Ru(tmm)(CO)₂* + CO*", "doubts": ["Some of these results are doubtful; see the notes after them."], "sort": "scission of its Ru–CO bond", "lengths_at_its_top_Å": {"Ru–C, parting": 2.12}, "barrier_eV": "Its top lies below the bound state that is given.", "top_eV": {"r²SCAN+rVV10": -4.03, "rev-vdW-DF2": -3.37, "optB88-vdW": -3.31, "spread": "0.72 eV (18%)"}, "reaction_energy_eV": {"r²SCAN+rVV10": -4.15, "rev-vdW-DF2": -3.49, "optB88-vdW": -3.43, "spread": "0.72 eV (17%)"}, "vibrations": "estimated", "notes_on_the_results": {"doubts": ["Other bonds changed too, or an inhibitor was pushed up, and the energies include that."]}}, "log10_rate_of_the_fastest_reaction_per_site_per_second": {"r²SCAN+rVV10": [4.2, 4.2, 4.1], "rev-vdW-DF2": [4.2, 4.2, 4.1], "optB88-vdW": [4.2, 4.2, 4.1], "spread": [0.0, 0.0, 0.0]}, "other_reactions": [{"equation": "Ru(tmm)(CO)₃ → its products* (Ru–C parted)", "doubts": ["Some of these results are doubtful; see the notes after them."], "r²SCAN+rVV10": {"reaction_energy_eV": -4.3}, "notes_on_the_results": {"doubts": ["No barrier was found.", "That nothing hinders its way from the gas is the learned potential's finding alone."]}}]}, "SiOCH": "It wasn't calculated, since this layer isn't shown to stay at any of these temperatures, by any of the methods."}, "comparison": {"about": "These are calculated steps on ideal slabs, and no forecast of whether or where a film grows, even where the methods agree. A rule that we built on such steps called 22 of 50 published cases of selective deposition rightly (44%), where always saying “no selectivity” gets 25. What follows comes from the same states as the rates above. The precursor's uptake is how often an empty site gains it for at least a second. Where the bound molecule stays that long, every collision is assumed to count, less any that a calculated saddle before that state turns back. Otherwise it's the collisions times the chance of its likeliest reaction that leaves its central atom there. It has a range where a product can fall back or carry that atom off, or where the whole molecule, if it ignored its neighbours, would fill most sites but leaves within a second, as the further step that uses that state up takes a second or no time. Where r²SCAN+rVV10 has a by-product leave within that second, its calculated exit is the further step, and gives no range. By our own criterion the inhibitor stays where a lone molecule takes the layer's form within 100 s at 100 Pa, and then can't return to the gas within a second. A form that loses an H to a metal, or an acidic one to a bare metallic nitride's N or a metal's adsorbed O (whose hop to the metal is assumed), stays instead unless it's over 0.2 eV uphill in free energy, with that H adsorbed or gone as H₂ at 0.1 Pa, and always where we lack the H's energy. The layer is then taken to be complete, unless heat removes one of its molecules, or takes one over the top of a scission on a metal (other than a β hydrogen's), within a second, which may only thin it, and the precursor then has no rate. Nor has it where a form that wouldn't last crosses such a top, or loses one of two fragments other than H, sooner than it returns to the gas. Otherwise, where no form stays the surface is taken to be clean, though a few molecules may still break there, and where only another form does, whose layer wasn't calculated, the precursor has no rate. A layer is full by our own cut-off on what a further molecule gains, and a missing molecule's site is as it was before the inhibitor came. Further bonds, cross-links and reactions of a molecule's leftover ligands are left out, and only a few sorts of loss were searched. A form that has given off a by-product is assumed not to return, though on a hydroxylated oxide it might, by taking a neighbouring OH's proton.", "the_inhibitor's_fate": {"Ru(0001)": {"note": "These leave out a possible way of decomposing, which wasn't searched.", "r²SCAN+rVV10": ["stays but loses a further H", "thins or decomposes", "thins or decomposes"], "rev-vdW-DF2": ["thins or decomposes", "thins or decomposes", "thins or decomposes"], "optB88-vdW": ["stays but loses a further H", "thins or decomposes", "thins or decomposes"]}, "SiOCH": {"r²SCAN+rVV10": ["reacts too slowly to stay", "reacts too slowly to stay", "reacts too slowly to stay"], "rev-vdW-DF2": ["reacts too slowly to stay", "reacts too slowly to stay", "reacts too slowly to stay"], "optB88-vdW": ["reacts too slowly to stay", "reacts too slowly to stay", "reacts too slowly to stay"], "HSE06-D3(BJ)": ["reacts too slowly to stay", "reacts too slowly to stay", "reacts too slowly to stay"], "ωB97M-V": ["reacts too slowly to stay", "reacts too slowly to stay", "reacts too slowly to stay"]}}, "log10_of_the_precursor's_uptake_on_Ru(0001)_over_that_on_SiOCH": {"without the inhibitor": {"r²SCAN+rVV10": [11.0, 10.3, "8.9 to 11.4"], "rev-vdW-DF2": [11.2, "9.9 to 11.8", "9.0 to 12.7"], "optB88-vdW": [8.2, "7.5 to 8.8", "7.0 to 10.2"], "spread": [3.0, 3.0, 2.5]}}, "at_250_C": {"the inhibitor": "By r²SCAN+rVV10, on Ru(0001) the inhibitor thins or decomposes, and on SiOCH it reacts too slowly to stay. On Ru(0001) heat removes a better-held molecule of the layer in about 10^-1 s (C₆H₁₅O₃Si* → C₆H₁₄O₃Si + H*, +2.1 eV), which may only thin it, as it's crowded. What that leaves can differ from the calculated gap.", "without the inhibitor": "By r²SCAN+rVV10, on Ru(0001) the precursor binds by 4.2 eV and stays, and is assumed to be taken up at every collision, which is an upper limit, as any barrier on its way in is left out. On Ru(0001) its bound state already has a bond far longer than in the gas, and so is partly reacted. On SiOCH the precursor is taken up by reacting (O–H* + Ru(tmm)(CO)₃ → O–Ru(CO)₃(tmm·H)*), at about 10^-6 s⁻¹. On SiOCH that reaction may have an easier way than the one that is given, so the rate may be too low. Its calculated uptake is at least tenfold faster on Ru(0001) by all 3 methods."}}, "run_times": {"about": "Measured hours of all the calculations that this pair draws on, most of which other records share. A card is a GPU.", "programs": ["dft", "dft", "PET-MAD-S 1.6.0", "simple-dftd3 1.7"], "r²SCAN+rVV10": {"core_hours": 1935.14, "card_hours": 1.62}, "rev-vdW-DF2": {"core_hours": 244.83}, "optB88-vdW": {"core_hours": 291.41}, "HSE06-D3(BJ)": {"core_hours": 3.05, "card_hours": 0.09}, "ωB97M-V": {"core_hours": 4.54, "card_hours": 0.19}, "searches, and other runs": {"core_hours": 480.58, "card_hours": 0.2}}}